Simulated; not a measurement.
{"formula": "BaMoO3", "space_group": "C222_1", "property": "lattice thermal conductivity", "of": {"temperature_K": 600}, "method": {"name": "the phonons' Boltzmann equation with three-phonon, four-phonon and isotope scattering but none by spins, and wave-like tunnelling between branches, on forces from r²SCAN+U", "program": "The DFT code, phono3py 4.13 and FourPhonon 1.3, with our own scripts for the force constants", "known_error": "Our test against measurement left out runs that failed such a check."}, "notes": ["The crystal is taken as perfectly ordered, and any mixing of its elements on one kind of site, as in a solid solution, would usually lower the conductivity, and greatly if their masses differ widely.", "The forces are those of the antiferromagnetic state that was calculated, at 0 K. Heat that the spins carry is left out, and so is their scattering of phonons. That scattering would lower the lattice's part, above all where the spins are disordered. In our test at 300 K, MnF₂, MnO and MnTe, and NiO and Fe₂O₃ with a U, came out at 0.7 to 1.4 times their measured conductivities, but Cr₂O₃ at 3.4 times.", "An element's sites are numbered in the order in which the structure lists them.", "Wavevectors q are in the reciprocal axes of the conventional cell. After ≡ comes the shortest equivalent one.", "The remaining notes are on the crystal's structure and ground state.", "The gap in r²SCAN+U may be too narrow, but a U on Mo or W can also open a gap in a crystal that is really a metal.", "r²SCAN+U can choose the wrong magnetic order, or give one to a crystal that really has none.", "With a U, an order of the d orbitals can distort a crystal far more than it really does."], "caution": "Some of these results are doubtful; see the notes after them.", "structure": {"cell": {"a": 5.899, "b": 10.099, "c": 9.685}, "sites": [["Ba", "4a", 0.0025, 0, 0], ["Ba", "4b", 0, 0.6729, 0.25], ["Mo", "8c", 0.0001, 0.3361, 0.3862], ["O", "4a", 0.5036, 0, 0], ["O", "4b", 0, 0.182, 0.25], ["O", "8c", 0.2337, 0.4132, 0.2568], ["O", "8c", 0.247, 0.2509, 0.0056]], "relaxed_in": "r²SCAN+U (U = 2.7 eV on Mo)", "starting_structure": "a calculated one from the Open Quantum Materials Database"}, "values": {"conductivity_W_per_m_K": null}, "ground_state": {"method": "r²SCAN+U", "program": "dft", "energy_above_hull_meV_per_atom": 73, "magnetic_order": "antiferromagnetic"}, "notes_on_the_results": {"notes": ["The conductivity isn't settled, since the fitted force constants miss the cubic forces by 33.8%, where the limit is 25%. That is a failure of the fit, which in a magnet or a metal can come of the electrons changing their state as the atoms move.", "Its phonons' widths are on average 8.9% of their frequencies, where we trust this perturbation theory only up to 8%. The solution itself came to 1.01 W/(m K), as a mean over directions. That and the figures below may be far off, and count as no values. In our tests, crystals that were too anharmonic mostly came out at 0.4 to 0.9 times their measured conductivities, but CuI at 4 times. The force constants were fitted to the forces in 34 randomly displaced supercells, with Born charges found by perturbation theory with PBEsol+U, on the crystal as relaxed in that, with a U of 4.38 eV on Mo.", "By direction, the solution came to 0.99 W/(m K) in the plane of a and b, and 1.06 along c.", "The heat capacity is 2.72 MJ/(m³ K). In displacements as large as classical thermal motion's, the cubic forces are 26% of the harmonic ones. The strongest bonds set that figure, which says little of a loosely held atom. Over all the modes, most of which carry little heat, the phonons' widths are on average 8.9% of their frequencies. Four-phonon collisions make 24% of the scattering of those that carry the heat.", "Half of the heat is carried by phonons below 102 cm⁻¹, and nine tenths below 443, in a spectrum that reaches 721. Half is carried by free paths of over 0.94 nm, in modes that hold 4.7% of the heat capacity. Half is carried by phonons that are faster than 1.9 km/s, and half by those that live longer than 0.59 ps. These medians follow whichever modes still carry the heat, so more scattering can raise them.", "By frequency, in steps of 100 cm⁻¹ from zero, the shares of the heat are 50, 22, 9, 5, 9 and 2%, with 4% above 600. By branch, counted from the lowest at each wavevector, the first 6 carry 9, 10, 8, 7, 4 and 3%, and the other 54 together 58%.", "These are the 8 modes with the largest shares of the heat on this mesh of 350 wavevectors, each with its number of equivalent wavevectors, its frequency, speed and lifetime, and their joint share: branch 4 at q = (1/7, 0, 0), ×2, 43 cm⁻¹, 5.1 km/s, 3.6 ps, 3.6%; branch 2 at q = (0, 1/5, 0), ×2, 21 cm⁻¹, 2.9 km/s, 12 ps, 2.8%; branch 2 at q = (0, 0, 1/5), ×2, 20 cm⁻¹, 2.3 km/s, 17 ps, 2.8%; branch 1 at q = (0, 0, 1/5), ×2, 14 cm⁻¹, 2.5 km/s, 12 ps, 2.3%; branch 1 at q = (1/7, 0, 0), ×2, 17 cm⁻¹, 2.4 km/s, 9.4 ps, 2.0%; branch 2 at q = (0, 1/5, 1/5), ×4, 28 cm⁻¹, 2.4 km/s, 6.2 ps, 1.8%; branch 1 at q = (0, 1/5, 0), ×2, 14 cm⁻¹, 2.2 km/s, 12 ps, 1.7%; branch 3 at q = (0, 0, 1/5), ×2, 31 cm⁻¹, 3.6 km/s, 3.7 ps, 1.5%. The modes nearest Γ also stand for the longer waves that the mesh misses, so their shares, and those of the lowest frequencies, depend on the mesh. The four-phonon rates are sampled at random, so the lifetime and share of a mode that is scattered mostly that way can be far off.", "It would be 24% higher without four-phonon scattering, the same with one isotope of each element, and the same by relaxation times. Tunnelling between modes gives 54% of it, or 0.55 W/(m K), which is left out of the shares of the heat above. Our own correction for the longest sound waves, which phono3py's mesh samples poorly, gives 4% of the conductivity. In grains of 100 nm, whose walls scatter every phonon, it is 0.99 W/(m K), or 98% as much. That includes 0.55 W/(m K) of tunnelling, which was calculated again with the walls' scattering added to the modes' widths. Of the heat in those grains, tunnelling aside, half is carried below 111 cm⁻¹ and nine tenths below 446, and the lowest three branches carry 25%. With tunnelling, the conductivity within such a grain is 0.97 W/(m K) along a, 0.97 along b and 1.02 along c. Tunnelling isn't calculated again for the mean values without four-phonon scattering and with one isotope of each element, but is held at 0.55 W/(m K).", "By the fitted force constants, the lowest optical mode at Γ is 34 cm⁻¹, moving the atoms mostly along c, with 70% of its kinetic energy on Ba (68% on Ba1), 18% on Mo and 12% on O; and the lowest mode of the waves that double the cell, at the zone-boundary point q = (1, 0, 0) ≡ (0, 1, 0), is 23 cm⁻¹, moving the atoms mostly along c, with 97% of its kinetic energy on Ba (97% on Ba1). Under 40 cm⁻¹ the fit can be off by tens of cm⁻¹, and can hide a weak instability. A mode can be low because its atoms are heavy, so these shares needn't show which atom is held most loosely.", "At 600 K its phonons are strongly damped. Heat then also shifts their frequencies, which is left out, and can change the value by a third or more.", "A separate calculation of its harmonic spectrum, by frozen waves, found no imaginary mode at its own wavevectors.", "The remaining notes are on the crystal's structure and ground state.", "The crystal's relaxation began in space group P6_3/mmc with 20 atoms in the primitive cell, and didn't keep that symmetry.", "The crystal lies 73 meV per atom above another structure of this formula, one built by analogy with a form of SrMoO₃, in space group P4/mmm.", "Another structure of this formula, one from the Materials Project in space group P4/mmm, lies 54 meV per atom below the crystal.", "A U works against bonds between atoms of Mo or W, and favours moments in their place: in our tests with r²SCAN, it removed the pairs of MoO₂'s measured structure, and took the real La₂Mo₂O₇ from 9 to 67 meV per atom above the hull. This crystal has such bonds, so its energy above the hull is probably too high. Here such atoms have moments and lie near enough to bond, so those moments, the structure and any gap may be false."]}, "run_times": {"this_property": ["Drawing of randomly displaced supercells: 4 s on 4 vCPUs (AMD EPYC).", "r²SCAN+U single point, 40 runs (spin-polarised): from 2.0 min (120 atoms, 6 k-points) to 18 min (200 atoms, 4 k-points) on 16 vCPUs (AMD EPYC), summing to 3.7 h.", "PBEsol+U single point, 2 runs (40 atoms, 16 k-points, spin-polarised): 50 to 67 s each on 4 vCPUs (AMD EPYC).", "PBEsol+U search for the lowest filling of the orbitals (40 atoms, 6 k-points, spin-polarised, light settings): 11 min on 4 vCPUs (AMD EPYC).", "PBEsol+U relaxation, 2 runs (40 atoms, spin-polarised): 66 s (72 k-points, 2 steps) and 2.2 min (16 k-points, 15 steps) on 16 vCPUs (AMD EPYC).", "PBEsol+U single point with band energies, 3 runs (40 atoms, 72 k-points, spin-polarised): from 1.7 min (bands at 30 k-points) to 2.9 min (bands at 68 k-points) on 16 vCPUs (AMD EPYC), summing to 6.9 min.", "PBEsol+U DFPT permittivity and Born charges with their ground state (40 atoms, 54 k-points, 96-point k-mesh for the field's response in a reduced basis, spin-polarised): 19 min on 32 vCPUs (AMD EPYC).", "phono3py and FourPhonon, phonon Boltzmann transport with three-phonon scattering and randomly sampled four-phonon processes, after a fit of force constants to given forces (20 atoms, 350 three-phonon q-points): 5.3 min on 16 vCPUs (AMD EPYC).", "Together these used 74 vCPU-hours."]}}